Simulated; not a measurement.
{"formula": "In2GeF6", "space_group": "Fm-3m", "property": "relaxed structure and formation energy", "method": {"name": "r²SCAN", "program": "dft", "known_error": "On oxides and halides in our tests, it missed measured formation enthalpies by 0.07 eV per atom and volumes by 1% on average. Its competing phases and elements may have used any of our builds. Put on one zero, their energies agreed within 0.13 meV per atom in nine of ten, but about one magnetic run in fifty ended in another state."}, "notes": ["A learned potential took the relaxation's first steps, and DFT finished it. No distortion of lower symmetry was looked for, except any that an order of spins or orbitals brings, so the crystal may be unstable against one.", "The hull is built from a list of measured and predicted phases of these elements, in the same method. Most of those were relaxed by a learned potential and then loosely by DFT, which in a few left the potential's cell as it was.", "The formation energy is relative to tetragonal In, diamond Ge and F₂ molecules.", "The gap of a halide in r²SCAN is typically 25 to 35% too narrow, by our tests."], "structure": {"cell": {"a": 8.518}, "sites": [["In", "8c", 0.25, 0.25, 0.25], ["Ge", "4a", 0, 0, 0], ["F", "24e", 0.2122, 0, 0]], "relaxed_in": "r²SCAN", "before_relaxation": {"source": "a calculated one from the Alexandria database", "space_group": "Fm-3m", "cell": {"a": 8.677}, "sites": [["In", "8c", 0.25, 0.25, 0.25], ["Ge", "4a", 0, 0, 0], ["F", "24e", 0.212, 0, 0]]}}, "values": {"formation_energy_eV_per_atom": -2.322, "energy_above_hull_meV_per_atom": 171, "cohesive_energy_eV_per_atom": 3.87, "band_gap_eV": 3.88, "gap_is_direct": true, "least_direct_gap_eV": 3.88, "density_g_per_cm3": 4.47, "volume_Å3_per_atom": 17.17, "magnetic_order": "none", "dimensions_of_bonding": 3, "is_polar": false, "nearest_neighbours_Å": {"Ge–F": 1.81, "In–F": 3.03}, "neighbours": {"In": "12 F at 3.03 Å [distorted InF₁₂ cuboctahedron]", "Ge": "6 F at 1.81 Å [GeF₆ octahedron]", "F": "1 Ge at 1.81 Å and 4 In at 3.03 Å"}, "shortest_distances_of_other_pairs_Å": {"In–Ge": 3.69}, "lowest_mixture_of_other_formulas": [{"formula": "InF3", "space_group": "R-3c", "share_of_atoms": 0.889, "formation_energy_eV_per_atom": -2.804, "structure_is_from": "the Materials Project"}, {"formula": "Ge", "share_of_atoms": 0.111}], "energy_above_that_mixture_meV_per_atom": 171}, "notes_on_the_results": {"notes": ["Through its 12 F, In shares faces with 6 In and 4 Ge, and corners with 12 In. Through its 6 F, Ge shares faces with 8 In.", "Another structure of this formula, one built by analogy with a form of Tl₂GeF₆, in space group P-3m1, lies 8 meV per atom below the crystal. That structure has a formation energy of −2.330 eV per atom and 15.8 Å³ per atom, and is listed with 9 atoms in its primitive cell. On its own mesh of k-points, that structure's gap is 3.9 eV in r²SCAN.", "No moments survive from a start with parallel spins.", "The band gap is direct, at X."]}, "run_times": {"relaxation_and_ground_state": ["The learned potential PET-MAD, first guess at the structure, which DFT may not use (9 atoms): 14 s on 4 vCPUs (Intel Xeon).", "r²SCAN single point (9 atoms, 4×4×4 k-mesh, spin-polarised): 7 s on 4 vCPUs (AMD EPYC).", "r²SCAN relaxation, 2 runs (9 atoms): 8 s (4×4×4 k-mesh, 5 steps) and 8 s (6×6×6 k-mesh, 2 steps) on 4 vCPUs (AMD EPYC).", "r²SCAN single point with band energies, 3 runs (9 atoms, 4×4×4 k-mesh): from 6 s (bands at 12 k-points) to 7 s (bands at 32 k-points) on 4 vCPUs (AMD EPYC), summing to 19 s.", "Together these used 3.7 vCPU-minutes."]}}